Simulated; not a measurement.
{"formula": "Pt6SnSb", "space_group": "P4/mmm", "property": "Mössbauer parameters", "of": {"nucleus": "121Sb"}, "method": {"name": "r²SCAN", "program": "dft", "known_error": "In our tests its isomer shifts missed 16 measured ones by 0.5 mm/s on average, and its quadrupole couplings missed 83 measured ones of various elements, three of them Sb's, by 10% in the median."}, "notes": ["The parameters are for atoms at rest. Velocities are for the γ ray of 37.13 keV. The coupling is eQVzz, for the ground level's tabulated quadrupole moment Q of −543 mb (Stone, IAEA, INDC(NDS)-0833, 2021).", "The isomer shift is against InSb, from the density at the nucleus by a straight line that is fitted to the measured shifts of 16 sites. In our tests that line put InSb itself at +0.47 mm/s, and not at zero. How well it ranks similar crystals hasn't been tested.", "Spin–orbit coupling is left out, which can move the gradients at and beside Pt, Sn and Sb. In our tests it moved some heavy elements' by next to nothing, and Bi's in Bi₂Se₃ by over half."], "values": {"sites": {"Sb": {"isomer_shift_mm_per_s": 0.91, "quadrupole_coupling_mm_per_s": -0.88, "Vzz_1e21_V_per_m2": 2.0, "asymmetry": 0, "Vzz_axis": "along c"}}}, "structure": {"cell": {"a": 4.042, "c": 8.068}, "sites": [["Pt", "1a", 0, 0, 0], ["Pt", "1b", 0, 0, 0.5], ["Pt", "4i", 0, 0.5, 0.2485], ["Sn", "1c", 0.5, 0.5, 0], ["Sb", "1d", 0.5, 0.5, 0.5]], "relaxed_in": "r²SCAN", "starting_structure": "a calculated one from the Alexandria database"}, "ground_state": {"method": "r²SCAN", "program": "dft", "energy_above_hull_meV_per_atom": 81, "magnetic_order": "none"}, "notes_on_the_results": {"notes": ["By Löwdin's projections, Sb's valence shell holds 1.66 s and 3.09 p electrons, of which the p orbital along the axis of Vzz holds 1.01 electrons, and the two across it 1.04 each on average. These counts move charge from anions to cations, so they compare only between sites with like neighbours, and to about 0.03 electron. In our tests an imbalance of under 0.2 electron followed the gradient poorly. In a few test crystals an s electron was worth about −19 mm/s of shift, and a p electron +1."]}, "run_times": {"this_property": ["r²SCAN single point with electric field gradients (8 atoms, 2,800 k-points): 14 s on 16 vCPUs (AMD EPYC).", "r²SCAN single point with electric field gradients (8 atoms, 1,440 k-points): 28 s on 4 vCPUs (AMD EPYC).", "r²SCAN single point (8 atoms, 648 k-points): 25 s on 4 vCPUs (AMD EPYC).", "Together these used 7.3 vCPU-minutes."]}}